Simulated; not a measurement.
{"material": "amorphous SiO₂/largely crystalline HfO₂ with an oxide layer of 75% Pm and 25% Pb", "family": "dipole layers between amorphous silica and largely crystalline hafnia", "design": {"dopant": "Pm", "codopant": "Pb", "share": 25}, "added_cations_1e14_per_cm2": {"Pb": 1.81, "Pm": 5.44}, "method": "Learned potentials made this structure. NEP89 quenched the two films, and PET-MAD relaxed them, and then, with every mass set to 25 u, melted the middle of the stack at 5000 K, held it at 3200 K for 4.5 ps, cooled it to 1400 K in 9 ps and then to 100 K, and relaxed it. r²SCAN in our DFT code at 500 eV (PAW, Γ point, dipole correction) then relaxed it for up to 12 steps, towards 0.12 eV/Å. Atoms tagged 0 stayed where the potentials put them, and those tagged 2 moved as one body. The undoped stacks' and crystalline oxides' values were calculated beforehand in our DFT code, with the same PAW files. A threshold shift is the vacuum step of a blank, which is the same stack with a layer of HfO₂, less this stack's. The learned potential is poor for open 4f shells, so it melted La in place of Pm, and only the DFT relaxation tells the two apart. There Pm is trivalent, with its 4f electrons held in the core, so their levels are left out of the gap.", "check_against_measurements": "This method missed its check: for six elements, differences between mean shifts were 0.32 V off, where 0.25 was allowed and predicting no change gives 0.44. That supports a large change's direction, and not its size. The other quantities are unchecked. No measured shift was compared for Pb. No measured shift was compared for Pm.", "limits": "There is no silicon channel, gate metal or fixed charge, and the layer was put at the interface by hand. The potentials have no explicit long-range electrostatics. PET-MAD's energies favour large dipoles more than r²SCAN's do, so it probably exaggerates differences between layers. The slab's free faces can set its gap. The melt's height is fixed by an assumed volume for each oxide, which the added thickness mostly repeats.", "note": "This is one small glass. Its step scatters from glass to glass by 0.6 to 1.2 V, depending on the layer, so only the mean of many is a prediction. A state's shares are as our DFT code divides it among the atoms, and another division would give other shares.", "caution": "Some of these results are doubtful; see the notes after them.", "zero_of_the_shifts": "The blank only adds HfO₂ to HfO₂, which should shift nothing, yet its vacuum step lies 0.26 ± 0.05 V from that of the stack with no layer, for an unknown cause. So the zero of these shifts is unsure by about that much, and those from the blank were mostly more negative than the measured ones.", "threshold_shift_of_all_cells_V": {"mean": -0.621, "standard_error": 0.069, "cells": 128, "mean_from_the_stack_with_no_layer": -0.356}, "r2SCAN": {"vacuum_step_hafnia_less_silica_eV": -0.635, "slab_gap_eV": 3.233, "highest_filled_state_shares": {"O": 0.72, "Si": 0.01, "Hf": 0.01, "Pm": 0.03, "Pb": 0.23}, "lowest_empty_state_shares": {"O": 0.39, "Si": 0.03, "Hf": 0.0, "Pm": 0.0, "Pb": 0.58}, "threshold_shift_V": -1.19, "largest_force_left_eV_per_angstrom": 0.138, "dopants": {"Pb": {"effective_coordination_number": 2.74, "oxygen_bond_angstrom": 2.323, "share_of_its_oxygens_on_Si": 0.75, "share_of_its_oxygens_on_Hf": 0.0}, "Pm": {"effective_coordination_number": 4.93, "oxygen_bond_angstrom": 2.344, "share_of_its_oxygens_on_Si": 0.46, "share_of_its_oxygens_on_Hf": 0.54}}, "Si_O_Si_bridges": 41, "oxygens_on_one_Si": 14, "O_O_bonds": 0}, "structure_from_the_learned_potentials": {"cell_angstrom": [10.5, 10.5, 30.0], "elements": "O Si O O O O O O Si Si O O O Si O O O Si O O Si O O O Si Si O Si Si Si Si O O O O O O Si Si O Si O Si O O O O O Si Si O O O Si O O O Si O O Si O Si O O Si Si O O O O O Hf O O O Hf O O O O O O O O O Hf O Hf O O O O O O O Hf O O O O O Hf O Hf O O O Hf O Hf Hf Hf O O O Hf O Hf Hf O O O Hf Hf O Hf O Hf O O Hf O O O Hf O Hf Hf Hf O Hf O O O Pm Pb Pb O O Pm O Pm O O O Pm O O O Pm O Pm", "tags": "1100001100011111010100011011000110001000100101011100010010010101011010002121112222112222121221221112211112122222121211112112212221221111121221111111111111111111111", "positions_angstrom": [[2.323, 3.406, 13.248], [0.674, 1.298, 9.59], [7.84, 9.416, 5.955], [8.157, 5.403, 7.744], [1.144, 0.239, 6.202], [3.814, 4.537, 5.942], [7.332, 8.714, 10.552], [6.961, 0.785, 9.871], [5.002, 1.686, 6.477], [2.759, 5.348, 6.905], [5.724, 2.92, 5.731], [1.417, 5.868, 13.721], [5.09, 9.379, 10.691], [1.613, 5.626, 15.312], [5.76, 4.428, 12.668], [5.709, 7.083, 12.199], [7.448, 3.324, 9.253], [10.307, 4.018, 11.156], [1.737, 1.59, 8.324], [7.813, 8.894, 16.401], [8.158, 5.497, 6.116], [0.932, 2.723, 6.004], [3.029, 6.828, 6.323], [9.375, 4.893, 10.11], [0.574, 9.696, 11.674], [9.995, 9.21, 9.007], [10.236, 8.689, 10.532], [2.117, 4.839, 12.674], [6.322, 9.556, 6.521], [4.019, 7.942, 6.939], [8.679, 4.283, 8.794], [5.274, 5.53, 10.258], [10.052, 10.27, 12.739], [1.177, 5.092, 6.804], [6.14, 9.698, 8.139], [0.122, 8.522, 5.959], [3.457, 5.694, 12.133], [4.744, 5.787, 8.801], [5.435, 4.437, 6.186], [9.903, 0.354, 9.057], [5.058, 5.643, 11.866], [5.652, 0.36, 5.86], [0.051, 3.935, 6.581], [1.706, 8.669, 12.199], [9.838, 3.474, 7.976], [5.493, 2.626, 10.779], [8.956, 8.503, 7.995], [4.733, 1.904, 13.265], [6.14, 8.583, 11.741], [6.29, 2.198, 9.425], [4.578, 7.365, 8.375], [5.369, 8.294, 6.107], [9.338, 4.465, 5.628], [8.02, 7.388, 15.698], [8.583, 6.984, 5.716], [2.973, 9.179, 6.848], [0.19, 2.63, 10.376], [1.333, 9.26, 6.805], [5.412, 1.902, 8.022], [9.629, 3.941, 12.587], [9.041, 8.372, 6.373], [6.77, 6.385, 15.318], [1.845, 1.586, 6.704], [3.073, 5.013, 15.631], [5.596, 4.886, 7.748], [5.811, 2.686, 12.42], [6.384, 9.789, 9.718], [3.397, 1.702, 6.294], [1.322, 0.329, 10.73], [3.217, 5.222, 8.487], [0.969, 8.95, 8.362], [6.674, 5.241, 5.487], [6.459, 7.8, 24.087], [1.396, 4.782, 18.613], [10.416, 6.061, 24.46], [1.239, 6.142, 20.803], [7.732, 9.752, 18.29], [0.382, 4.714, 15.965], [2.358, 9.557, 24.507], [5.162, 9.549, 24.456], [2.676, 4.302, 22.683], [10.457, 4.313, 22.497], [4.136, 9.491, 20.855], [6.223, 2.479, 19.658], [2.358, 6.051, 24.501], [7.932, 0.803, 22.696], [6.458, 0.8, 24.083], [7.604, 9.554, 24.513], [0.02, 4.37, 20.402], [10.463, 0.804, 22.5], [6.485, 9.869, 19.954], [10.408, 2.564, 24.451], [2.682, 0.802, 22.692], [1.183, 9.836, 19.985], [5.213, 7.794, 22.498], [7.935, 7.807, 22.702], [0.164, 6.296, 17.571], [3.968, 4.451, 18.865], [1.327, 7.023, 16.113], [5.205, 4.299, 22.49], [2.352, 2.556, 24.502], [6.878, 7.789, 18.709], [5.096, 0.796, 20.343], [9.278, 9.517, 20.875], [2.854, 2.68, 18.863], [10.465, 7.818, 22.507], [1.075, 2.432, 19.743], [7.929, 4.308, 22.69], [3.796, 6.051, 22.973], [7.599, 2.553, 24.502], [9.047, 6.057, 22.986], [1.208, 4.306, 24.08], [2.739, 6.102, 19.468], [5.211, 0.796, 22.495], [9.317, 0.588, 18.551], [5.161, 6.045, 24.452], [5.471, 7.929, 20.301], [3.838, 0.927, 18.768], [0.281, 8.082, 20.384], [7.968, 6.128, 19.15], [5.157, 2.552, 24.449], [6.637, 4.705, 18.436], [1.532, 7.541, 18.654], [1.214, 7.807, 24.09], [1.209, 0.806, 24.085], [4.193, 7.453, 18.802], [3.798, 9.552, 22.979], [7.604, 6.05, 24.511], [9.042, 2.557, 22.977], [2.957, 0.089, 15.615], [10.414, 9.565, 24.471], [3.792, 2.553, 22.972], [3.956, 2.627, 20.836], [9.546, 7.582, 18.867], [6.521, 6.073, 20.592], [6.681, 2.718, 17.541], [9.452, 4.664, 18.636], [6.454, 4.301, 24.078], [10.286, 0.758, 20.335], [9.051, 9.557, 22.991], [2.683, 7.805, 22.695], [5.444, 4.318, 20.308], [9.36, 2.635, 20.87], [9.153, 5.888, 20.856], [4.141, 8.052, 16.116], [2.966, 9.356, 17.589], [3.752, 9.14, 14.197], [1.943, 7.283, 10.532], [8.792, 6.427, 16.782], [1.198, 4.93, 11.292], [10.313, 2.817, 17.306], [2.03, 2.364, 17.116], [3.424, 2.438, 15.063], [8.217, 3.001, 16.241], [7.284, 2.424, 13.037], [6.69, 0.697, 17.503], [8.087, 4.282, 14.167], [4.075, 6.016, 20.937], [6.442, 9.41, 13.064], [5.23, 3.264, 16.43], [8.309, 10.048, 14.081], [8.774, 7.806, 14.34], [4.962, 5.976, 16.696]]}, "structure_after_r2SCAN": {"cell_angstrom": [10.5, 10.5, 30.0], "elements": "O Si O O O O O O Si Si O O O Si O O O Si O O Si O O O Si Si O Si Si Si Si O O O O O O Si Si O Si O Si O O O O O Si Si O O O Si O O O Si O O Si O Si O O Si Si O O O O O Hf O O O Hf O O O O O O O O O Hf O Hf O O O O O O O Hf O O O O O Hf O Hf O O O Hf O Hf Hf Hf O O O Hf O Hf Hf O O O Hf Hf O Hf O Hf O O Hf O O O Hf O Hf Hf Hf O Hf O O O Pm Pb Pb O O Pm O Pm O O O Pm O O O Pm O Pm", "tags": "1100001100011111010100011011000110001000100101011100010010010101011010002121112222112222121221221112211112122222121211112112212221221111121221111111111111111111111", "positions_angstrom": [[2.264, 3.514, 13.328], [0.652, 1.32, 9.569], [7.84, 9.416, 5.955], [8.157, 5.403, 7.744], [1.144, 0.239, 6.202], [3.814, 4.537, 5.942], [7.281, 8.736, 10.585], [6.914, 0.788, 9.896], [5.002, 1.686, 6.477], [2.759, 5.348, 6.905], [5.724, 2.92, 5.731], [1.609, 6.134, 13.264], [5.02, 9.367, 10.639], [1.931, 6.149, 14.876], [5.879, 4.465, 12.583], [5.605, 7.134, 12.219], [7.448, 3.324, 9.253], [10.272, 4.017, 11.128], [1.737, 1.59, 8.324], [7.988, 9.454, 15.916], [8.158, 5.497, 6.116], [0.932, 2.723, 6.004], [3.029, 6.828, 6.323], [9.345, 4.92, 10.102], [0.41, 9.948, 11.691], [9.995, 9.21, 9.007], [10.214, 8.777, 10.569], [2.166, 4.804, 12.464], [6.322, 9.556, 6.521], [4.019, 7.942, 6.939], [8.679, 4.283, 8.794], [5.474, 5.604, 10.185], [9.834, 10.799, 12.446], [1.177, 5.092, 6.804], [6.14, 9.698, 8.139], [0.122, 8.522, 5.959], [3.557, 5.453, 11.861], [4.744, 5.787, 8.801], [5.435, 4.437, 6.186], [9.903, 0.354, 9.057], [5.136, 5.656, 11.761], [5.652, 0.36, 5.86], [0.051, 3.935, 6.581], [1.443, 9.0, 12.472], [9.838, 3.474, 7.976], [5.468, 2.692, 10.711], [8.956, 8.503, 7.995], [4.74, 1.948, 13.137], [6.066, 8.626, 11.742], [6.289, 2.205, 9.398], [4.578, 7.365, 8.375], [5.369, 8.294, 6.107], [9.338, 4.465, 5.628], [8.248, 7.929, 15.192], [8.583, 6.984, 5.716], [2.973, 9.179, 6.848], [0.066, 2.604, 10.36], [1.333, 9.26, 6.805], [5.412, 1.902, 8.022], [9.621, 4.079, 12.572], [9.041, 8.372, 6.373], [7.052, 6.797, 14.974], [1.845, 1.586, 6.704], [3.431, 5.613, 15.155], [5.596, 4.886, 7.748], [5.844, 2.716, 12.32], [6.338, 9.79, 9.719], [3.397, 1.702, 6.294], [1.354, 0.374, 10.688], [3.217, 5.222, 8.487], [0.969, 8.95, 8.362], [6.674, 5.241, 5.487], [6.769, 8.485, 23.603], [1.73, 5.384, 18.254], [10.725, 6.747, 23.977], [1.554, 6.862, 20.332], [8.011, 10.411, 17.77], [0.766, 5.288, 15.664], [2.667, 10.243, 24.024], [5.472, 10.234, 23.973], [2.986, 4.988, 22.2], [10.766, 4.999, 22.013], [4.446, 10.162, 20.35], [6.528, 3.14, 19.199], [2.668, 6.737, 24.018], [8.241, 1.489, 22.212], [6.767, 1.486, 23.6], [7.913, 10.239, 24.03], [0.311, 5.049, 19.939], [10.772, 1.49, 22.016], [6.784, 10.568, 19.44], [10.718, 3.25, 23.967], [2.991, 1.488, 22.209], [1.469, 10.527, 19.434], [5.522, 8.48, 22.015], [8.244, 8.493, 22.219], [0.484, 6.949, 17.059], [4.296, 5.125, 18.332], [1.62, 7.6, 15.539], [5.515, 4.985, 22.007], [2.661, 3.242, 24.019], [7.235, 8.471, 18.279], [5.4, 1.477, 19.876], [9.584, 10.182, 20.384], [3.12, 3.378, 18.487], [10.774, 8.504, 22.024], [1.314, 3.08, 19.274], [8.238, 4.994, 22.207], [4.106, 6.737, 22.49], [7.909, 3.239, 24.018], [9.356, 6.743, 22.503], [1.518, 4.991, 23.597], [3.046, 6.77, 19.006], [5.521, 1.481, 22.012], [9.578, 1.289, 18.049], [5.471, 6.73, 23.969], [5.821, 8.606, 19.838], [4.126, 1.622, 18.318], [0.59, 8.76, 19.889], [8.285, 6.786, 18.666], [5.466, 3.238, 23.966], [6.935, 5.368, 17.957], [1.885, 8.207, 18.125], [1.524, 8.493, 23.607], [1.518, 1.492, 23.601], [4.559, 8.09, 18.365], [4.107, 10.238, 22.495], [7.914, 6.736, 24.028], [9.351, 3.243, 22.493], [3.235, 0.716, 15.477], [10.723, 10.251, 23.988], [4.102, 3.239, 22.489], [4.255, 3.326, 20.358], [9.888, 8.222, 18.384], [6.844, 6.742, 20.117], [7.004, 3.348, 17.112], [9.775, 5.318, 18.152], [6.764, 4.987, 23.595], [10.547, 1.427, 19.843], [9.36, 10.243, 22.507], [2.992, 8.49, 22.212], [5.756, 5.015, 19.817], [9.636, 3.321, 20.39], [9.464, 6.569, 20.373], [4.406, 8.661, 15.781], [3.355, 9.994, 17.356], [3.774, 9.767, 13.932], [1.845, 7.518, 10.965], [9.148, 7.104, 16.282], [1.23, 4.782, 11.133], [10.656, 3.491, 16.944], [2.339, 3.042, 16.738], [3.739, 2.911, 14.921], [8.596, 3.537, 15.909], [7.304, 2.41, 12.94], [6.94, 1.328, 16.973], [7.952, 4.492, 13.974], [4.385, 6.65, 20.458], [6.266, 9.57, 12.999], [5.773, 3.92, 15.743], [8.095, 10.595, 13.75], [8.832, 8.4, 13.792], [5.21, 6.636, 16.265]]}, "notes_on_the_results": {"known_limit": "Where our DFT code holds a lanthanide's 4f shell in the core, it uses pslibrary's PAW files with an added f projector. That projector was set by agreement with VASP, so a repeat in VASP isn't wholly independent. "}, "run_times": ["melt and quench of 2 cells with the learned potential PET-MAD, 64 runs (163 atoms): 2,333 to 4,987 s each on 4 vCPUs (AMD EPYC, Intel Xeon).", "r²SCAN relaxation in our DFT code, 128 runs (163 atoms): 156 to 1,598 s each on 16 vCPUs (AMD EPYC, Intel Xeon).", "HSE06 single point in our DFT code, 4 runs (163 atoms): 1,265 to 1,348 s each on 16 vCPUs (AMD EPYC, Intel Xeon)."]}